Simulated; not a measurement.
{"formula": "Sr2LaNpO6", "space_group": "P2_1/c", "property": "Mössbauer parameters", "of": {"nucleus": "237Np"}, "method": {"name": "r²SCAN", "program": "dft", "known_error": "In our tests its isomer shifts missed 6 measured ones by 6 mm/s on average, of a range of 92."}, "notes": ["The parameters are for atoms at rest. They are calculated with harder PAW data than usual. Velocities are for the γ ray of 59.54 keV. They are calculated without the U, on the structure and in the magnetic order that r²SCAN+U gave. The coupling is eQVzz, for the ground level's tabulated quadrupole moment Q of +3886 mb (Stone, IAEA, INDC(NDS)-0833, 2021).", "The isomer shift is against NpAl₂, from the density at the nucleus by a straight line that is fitted to the measured shifts of 6 sites. So few sites, of which only one is in a metal, make the known error itself unsure. The one of Np(VI) was missed by 16 mm/s when it was left out of the fit. We haven't compared this nucleus's calculated couplings with measured ones.", "Spin–orbit coupling is left out, which can move the gradients at and beside Np. In our tests it moved some heavy elements' by next to nothing, and Bi's in Bi₂Se₃ by over half.", "The gradients are those of the magnetic state, whose order, uneven filling of the orbitals or slight distortion can give a site a gradient or an asymmetry that the structure's symmetry forbids.", "The remaining notes are on the crystal's structure and ground state.", "The ground state's moments on neptunium are the spins alone, without the orbital moments that spin–orbit coupling brings. The real moments on neptunium, and their order, may be quite different, or they may vanish.", "With spin–orbit coupling a gap in r²SCAN+U is usually too narrow, so it needn't be nearer the real one than the gap without.", "r²SCAN+U can choose the wrong magnetic order, or give one to a crystal that really has none."], "caution": "The crystal's structure or ground state is in some doubt; see the notes after the results.", "structure": {"cell": {"a": 6.041, "b": 6.223, "c": 10.527, "beta": 124.78}, "sites": [["Sr", "4e", 0.2586, 0.0486, 0.7466], ["La", "2a", 0, 0, 0], ["Np", "2d", 0.5, 0, 0.5], ["O", "4e", 0.15, 0.0548, 0.2653], ["O", "4e", 0.2632, 0.6811, 0.0518], ["O", "4e", 0.3846, 0.2151, 0.0684]], "relaxed_in": "r²SCAN+U (U = 1 eV on Np)", "starting_structure": "a calculated one from the Alexandria database"}, "values": {"sites": {"Np": {"isomer_shift_mm_per_s": -38, "quadrupole_coupling_mm_per_s": null}}}, "ground_state": {"method": "r²SCAN+U", "program": "dft", "energy_above_hull_meV_per_atom": 28, "magnetic_order": "antiferromagnetic", "kind_of_order_is_decided_in_this_method": false}, "notes_on_the_results": {"notes": ["At Np the calculation gives a quadrupole coupling eQVzz of ±15.86 mm/s, from Vzz = ±8.11 and η = 0.98, with Vzz in 10²¹ V/m².", "No quadrupole coupling is given as a value, since the f shell may be partly filled, and this calculation can't be relied on for which of its orbitals are filled.", "No hyperfine field is given, since at Np it usually comes mostly from the 5f electrons' orbital moment, which needs spin–orbit coupling.", "The remaining notes are on the crystal's structure and ground state.", "The magnetic order is undecided, since the lowest states are too close to rank with confidence.", "The gap depends on the order: in r²SCAN+U and on the same k-points, another state, with a net moment of 2.0 μB per formula unit, has a gap that is 0.16 eV narrower.", "The electrons with a U may settle in several states, and this is the lowest that a search found in this cell.", "The ground state's band edges weren't searched for again with spin–orbit coupling, so its gap with that may be too wide."]}, "run_times": {"this_property": ["r²SCAN single point, 2 runs (40 atoms, spin-polarised): 55 s (18 k-points) and 2.2 min (54 k-points) on 16 vCPUs (Intel Xeon).", "r²SCAN single point with electric field gradients (40 atoms, 54 k-points, spin-polarised, 800 eV cutoff): 5.4 min on 16 vCPUs (Intel Xeon).", "Together these used 2.3 vCPU-hours."]}}